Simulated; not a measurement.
{"formula": "Tl2SrInI6", "space_group": "R3", "property": "relaxed structure and formation energy", "method": {"name": "r²SCAN+rVV10", "program": "our DFT code"}, "notes": ["A learned potential took the relaxation's first steps, and DFT finished it. No distortion of lower symmetry was looked for, except any that an order of spins or orbitals brings, so the crystal may be unstable against one.", "The values with spin–orbit coupling rest on a further run, with no atom moved and the spins started along c. All the others leave it out. In our tests on six compounds, our DFT code and VASP differed by 0.01 eV per atom on average in the coupling's effect on the formation energy.", "The hull is built from a list of measured and predicted phases of these elements, in the same method. Most of those were relaxed by a learned potential and then loosely by DFT, which in a few left the potential's cell as it was.", "Without spin–orbit coupling, which lowers free atoms of Tl, Pb, Bi and Po, the cohesive energy is too high.", "A label such as Tl1 counts that element's sites, in the structure's order.", "Our list of phases has no other structure of this formula, so none was compared.", "Its gap is called direct or indirect in the zone of the magnetic cell, which is twice as large as the crystal's primitive cell and folds its bands.", "r²SCAN+rVV10 can choose the wrong magnetic order, or give one to a crystal that really has none."], "caution": "Some of these results are doubtful; see the notes after them.", "values": {"formation_energy_eV_per_atom": -0.957, "energy_above_hull_meV_per_atom": 100, "cohesive_energy_eV_per_atom": 2.76, "band_gap_eV": 0.31, "gap_is_direct": false, "least_direct_gap_eV": 0.42, "density_g_per_cm3": 5.14, "volume_Å3_per_atom": 44.3, "magnetic_order": "antiferromagnetic", "kind_of_order_is_decided_in_this_method": true, "net_moment_μB_per_formula_unit": 0.0, "formation_energy_with_spin_orbit_eV_per_atom": -0.913, "band_gap_with_spin_orbit_eV": 0.27, "dimensions_of_bonding": 3, "is_polar": true, "nearest_neighbours_Å": {"In–I": 3.08, "Sr–I": 3.23, "Tl–I": 3.45}, "neighbours": {"Tl1": "6 I (3 at 3.45 and 3 at 3.56 Å) [TlI₆ octahedron, angles 75 to 111°]", "Tl2": "6 I (3 at 3.48 and 3 at 3.51 Å) [TlI₆ octahedron, angles 76 to 110°]", "Sr": "6 I (3 at 3.23 and 3 at 3.28 Å) [SrI₆ octahedron, angles 87 to 97°]", "In": "6 I (3 at 3.08 and 3 at 3.13 Å) [InI₆ octahedron, angles 87 to 96°]", "I1": "1 In at 3.08 Å, 1 Sr at 3.28 Å and 2 Tl at 3.48 and 3.56 Å", "I2": "1 In at 3.13 Å, 1 Sr at 3.23 Å and 2 Tl at 3.45 and 3.51 Å"}, "lowest_mixture_of_other_formulas": [{"formula": "TlSr2I5", "space_group": "P2_1/c", "share_of_atoms": 0.4, "formation_energy_eV_per_atom": -1.652, "structure_is_from": "the Materials Project"}, {"formula": "TlInI4", "space_group": "P2_1/c", "share_of_atoms": 0.3, "formation_energy_eV_per_atom": -0.666, "structure_is_by_analogy": true}, {"formula": "TlI", "space_group": "Cmcm", "share_of_atoms": 0.2, "formation_energy_eV_per_atom": -0.724, "structure_is_from": "the Materials Project"}, {"formula": "InI", "space_group": "Cmcm", "share_of_atoms": 0.1, "formation_energy_eV_per_atom": -0.522, "structure_is_from": "the Materials Project"}], "energy_above_that_mixture_meV_per_atom": 100}, "structure": {"cell": {"a": 8.5, "c": 21.241}, "sites": [["Tl", "3a", 0, 0, 0], ["Tl", "3a", 0, 0, 0.4991], ["Sr", "3a", 0, 0, 0.2069], ["In", "3a", 0, 0, 0.7058], ["I", "9b", 0.0554, 0.3355, 0.7803], ["I", "9b", 0.0635, 0.7071, 0.2826]], "relaxed_in": "r²SCAN+rVV10", "before_relaxation": {"source": "a calculated one from the Alexandria database", "space_group": "R3", "cell": {"a": 8.584, "c": 22.128}, "sites": [["Tl", "3a", 0, 0, 0], ["Tl", "3a", 0, 0, 0.5004], ["Sr", "3a", 0, 0, 0.202], ["In", "3a", 0, 0, 0.7017], ["I", "9b", 0.055, 0.3379, 0.7761], ["I", "9b", 0.0633, 0.7092, 0.2786]]}}, "notes_on_the_results": {"notes": ["Through its 6 I, Tl1 shares a face with 1 Sr, edges with 3 In, and corners with 6 Tl (Tl–I–Tl 118 to 121°) and 3 Sr. Through its 6 I, Tl2 shares a face with 1 In, edges with 3 Sr, and corners with 6 Tl (Tl–I–Tl 118 to 121°) and 3 In. Through its 6 I, Sr shares a face with 1 Tl, edges with 3 Tl, and corners with 3 Tl and 6 In. Through its 6 I, In shares a face with 1 Tl, edges with 3 Tl, and corners with 3 Tl and 6 Sr.", "The formation energy is relative to hcp Tl, fcc Sr (ferromagnetic in r²SCAN+rVV10, unlike the real metal; the moments lower that metal by about 8 meV per Sr atom), fcc In and solid I₂.", "Spin–orbit coupling changes the gap by at most a third, and on average narrows the direct gaps by under a third of the least one, so the bands are taken not to be inverted by it. Its band edges weren't searched for again with spin–orbit coupling, so its gap with that may be too wide.", "In r²SCAN+rVV10, a gap as narrow as this crystal's is often half the real one, or less."], "on_the_method": {"known_error": "On compounds with a large volume per atom in our tests, it missed measured formation enthalpies by 0.06 eV per atom and volumes by 1.7% on average. Its competing phases and elements may have used any of our builds. Put on one zero, their energies agreed within 0.13 meV per atom in nine of ten, but about one magnetic run in fifty ended in another state."}}, "run_times": {"relaxation_and_ground_state": ["The learned potential PET-MAD, first guess at the structure, which DFT may not use (10 atoms): 19 s on 4 vCPUs (AMD EPYC).", "Our DFT code, r²SCAN+rVV10 single point, 3 runs (10 atoms): from 19 s (50 k-points, light settings) to 32 s (3×3×3 k-mesh, spin-polarised) on 4 vCPUs (Intel Xeon), summing to 80 s.", "Our DFT code, r²SCAN+rVV10 single point, 4 runs (spin-polarised, light settings): from 9 s (20 atoms, 25 k-points) to 34 s (20 atoms, 32 k-points) on 16 vCPUs (Intel Xeon), summing to 1.7 min.", "Our DFT code, r²SCAN+rVV10 relaxation, 4 runs (spin-polarised): from 22 s (10 atoms, 98 k-points, 2 steps) to 97 s (20 atoms, 108 k-points, 2 steps) on 16 vCPUs (Intel Xeon), summing to 3.5 min.", "Our DFT code, r²SCAN+rVV10 single point with band energies, 3 runs (20 atoms, spin-polarised): from 35 s (18 k-points, bands at 14 k-points) to 6.5 min (108 k-points, bands at 79 k-points) on 16 vCPUs (Intel Xeon), summing to 12 min.", "Our DFT code, r²SCAN+rVV10+SOC single point with band energies (20 atoms, 18 k-points, bands at 14 k-points): 68 s on 16 vCPUs (Intel Xeon).", "Together these used 5.1 vCPU-hours."]}}